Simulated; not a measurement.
{"material": "amorphous Zn₆₉W₁₉Sn₁₂ oxide", "nominal_atomic_percent": {"O": 60.0, "Sn": 4.8, "W": 7.6, "Zn": 27.6}, "how_its_cells_were_made": "The learned potential PET-MAD-S 1.6 cooled 6 melts of about 101 atoms (starting temperature 2300 to 3800 K) at 51 to 83 K/ps, with its pressure corrected to DFT's, to 45% of their starting temperature, and then to 300 K in a few ps. VASP, in r²SCAN+rVV10 without spin, then relaxed each glass's atoms and volume at 0 K. Springs kept the hot anions from pairing. So fast a quench leaves more disorder than a real glass has, and the composition may really crystallise or unmix.", "cell": "Number 4 of 6. One cell's values scatter about the glass's.", "atoms_in_the_cell": {"O": 60, "Sn": 4, "W": 8, "Zn": 28}, "structure": {"method": "A learned potential's quench, last relaxed in r²SCAN+rVV10 by our DFT code.", "cubic_cell_side_angstrom": 10.668, "positions_angstrom": {"O": [[2.09, 7.4, 8.57], [5.12, 6.52, 7.68], [5.62, 6.12, 1.96], [4.91, 8.35, 10.36], [7.82, 10.29, 9.85], [10.48, 6.55, 6.4], [10.28, 8.32, 3.87], [4.7, 3.93, 7.89], [9.71, 4.38, 4.86], [3.2, 1.54, 6.53], [6.35, 0.54, 3.56], [3.42, 4.46, 2.79], [3.06, 2.34, 9.83], [7.91, 6.97, 7.15], [9.95, 10.66, 0.91], [0.65, 0.68, 8.64], [3.01, 5.29, 6.15], [0.36, 5.89, 2.75], [2.21, 9.88, 10.41], [6.98, 4.53, 6.3], [8.61, 2.03, 5.2], [5.0, 0.4, 1.36], [8.67, 4.98, 1.3], [3.39, 9.94, 7.85], [6.38, 1.13, 6.05], [1.46, 4.11, 8.34], [5.23, 1.17, 8.54], [10.09, 2.75, 10.5], [10.15, 5.96, 9.51], [5.57, 3.26, 0.56], [1.67, 9.41, 2.55], [4.45, 10.29, 5.16], [8.74, 2.06, 8.34], [7.1, 8.99, 4.99], [0.29, 2.47, 6.61], [5.94, 9.44, 7.43], [6.88, 3.95, 3.36], [1.49, 3.42, 4.3], [8.79, 10.63, 3.78], [2.37, 7.27, 1.47], [3.85, 5.54, 10.25], [0.55, 0.98, 4.58], [9.91, 2.7, 2.86], [5.38, 6.45, 5.19], [7.62, 7.6, 10.12], [7.23, 4.48, 9.39], [2.0, 7.22, 4.32], [9.25, 4.54, 7.43], [7.97, 1.79, 1.21], [7.62, 8.95, 1.78], [1.29, 4.47, 0.78], [8.2, 6.39, 4.43], [3.31, 1.21, 3.34], [10.32, 7.73, 1.19], [4.79, 3.63, 5.17], [8.81, 10.32, 6.62], [1.18, 1.69, 1.51], [4.41, 8.95, 2.72], [10.08, 9.05, 9.13], [1.01, 9.51, 6.73]], "Sn": [[10.44, 5.7, 0.77], [9.28, 0.2, 8.5], [9.02, 8.89, 0.22], [1.45, 9.27, 8.68]], "W": [[8.83, 5.76, 6.15], [10.35, 2.6, 4.95], [4.77, 5.11, 6.41], [7.74, 0.03, 5.19], [1.09, 7.69, 2.8], [4.74, 0.18, 7.15], [4.64, 10.59, 3.35], [9.81, 1.77, 1.26]], "Zn": [[6.38, 5.91, 3.69], [0.52, 8.16, 5.59], [8.25, 6.1, 9.1], [1.43, 0.5, 2.99], [3.92, 7.14, 9.12], [3.71, 5.92, 1.49], [6.37, 9.06, 9.31], [6.21, 7.78, 6.39], [2.26, 5.27, 4.31], [6.95, 0.17, 1.56], [6.28, 7.54, 0.95], [8.76, 4.62, 3.16], [7.48, 3.37, 7.81], [5.35, 4.55, 9.68], [3.43, 8.97, 0.89], [4.7, 1.64, 10.57], [2.98, 2.9, 7.91], [10.4, 3.2, 8.47], [0.89, 5.96, 8.1], [5.24, 3.9, 2.34], [7.49, 3.66, 0.51], [6.69, 2.96, 5.03], [8.42, 8.38, 3.5], [1.79, 3.44, 2.29], [3.22, 2.58, 4.81], [1.4, 0.68, 6.49], [2.45, 4.23, 10.03], [1.73, 1.07, 10.37]]}}, "density": {"method": "The volume that VASP's r²SCAN+rVV10 gave after the learned potential's quench.", "known_error": "It was 4% from the measured density (root mean square) in 45 oxide glasses and dense films.", "g_per_cm3": 6.48}, "thermal_conductivity": {"method": "Calculated by the harmonic theory of Allen and Feldman, in r²SCAN+rVV10 without spin, by our plane-wave PAW DFT code. That relaxed the cell's atoms again at its volume, to 0.003 eV/Å, and found its force constants by perturbation theory, at 500 eV and Γ. They were interpolated to 4×4×4 wavevectors, with the long-ranged forces of the Born charges. A mode's diffusivity sums its couplings to the others by the heat flux, and we gave that sum's delta function a Gaussian's standard deviation of 0.96 meV, which is four spacings of the lower half of the modes. The modes have Bose–Einstein statistics, and the structure is frozen at every temperature. Anharmonicity, the long free paths of sound waves, any electrons' heat and a film's interfaces are left out.", "known_error": "It usually reads low, and it failed its check on films. For about 55 bulk oxide glasses at room temperature, it gave a median 0.8 of the measured value, and 0.65 to 1.1 for eight in ten. About a quarter of those were measured as diffusivities, which we multiplied by our own heat capacities. For 19 oxide and nitride films the median was 0.8 too, but that range was 0.5 to 1.6, and it predicted the changes between one laboratory's films no better than assuming none. In–Zn and In–Ga–Zn oxides read 0.45 to 0.75, and no oxide of Hf or Zr could be checked. Other temperatures are nearly unchecked, and the cold values can be much lower still, as Si₃N₄'s was at 100 K.", "cautions": ["Some of these results are doubtful; see the notes after them."], "at_300_k_w_per_m_k": 0.739, "along_x_y_and_z_at_300_k_w_per_m_k": [0.754, 0.719, 0.744], "by_temperature_w_per_m_k": {"100 K": 0.429, "150 K": 0.554, "200 K": 0.638, "250 K": 0.697, "300 K": 0.739, "400 K": 0.791, "500 K": 0.821, "600 K": 0.838}, "notes_on_the_results": {"cautions": ["In this cell, some interpolated modes away from Γ are imaginary, and are left out."]}}, "dielectric_response": {"method": "Perturbation theory in r²SCAN+rVV10 by our DFT code, on a shifted 2×2×2 mesh, with the ions' part from the harmonic modes at Γ. One soft mode can dominate that part in a cell.", "known_error": "These weren't themselves checked against measurements. In 356 oxide cells both constants were a median 2% above those of a method in VASP, whose static constant erred by about 25% against measured oxides. That one was 1.6 to 1.8 times too high for five of nine films with much La or Zr, and only 0.4 to 0.6 of the four highest measured constants, those of Nb₂O₅, SrTa₂O₆, LaLuO₃ and a bismuth borate.", "electronic_dielectric_constant": 4.37, "static_dielectric_constant": 23.9, "mean_born_charges_e": {"O": -2.16, "Sn": 4.06, "W": 6.25, "Zn": 2.26}}, "run_times": ["r²SCAN+rVV10 relaxation, perturbation theory with a field and Allen–Feldman sums in our DFT code (100 atoms): 625 s on 16 vCPUs (AMD EPYC)."]}